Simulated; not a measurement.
{"fragment": "Ru(CH3)F4", "formula": "RuCH3F4", "face": "Ru(0001)", "about": "Part of a network of reactions for the thermal atomic layer deposition of Ru on itself. The slab was cut from the crystal at rev-vdW-DF2's lattice (a = 2.711, c = 4.276 Å), and is 6.4 Å thick, with its lowest 50% of atoms held. In rev-vdW-DF2's tests of this slab with Cl, CO and an adatom, a finer k-mesh than the energies' moved an energy of adsorption by up to 0.01 eV (0.5%), a wider cell (where the site was the same) by 0.01 eV (0.6%), and more held layers by 0.07 eV (3.3%), where the percentages are of those energies' mean size.", "method": "Plane-wave PAW DFT. rev-vdW-DF2 made the structures and vibrations, from starts that learned potentials proposed, and r²SCAN+rVV10, optB88-vdW and RPBE are single points on those structures. optB88-vdW is close kin to rev-vdW-DF2, so their agreement shows little, and RPBE has no dispersion, so it binds large fragments too weakly. A star marks what is adsorbed. Each fragment is alone in its cell on a clean face, where a film that grows is crowded and rough. Energies are electronic, with no zero-point energy unless they say so. The slab is Ru64, with its lowest 32 atoms held, in a cell of 1.02 nm² by 25 Å, with a dipole correction. Its k-mesh is 2×2 shifted for structures and 3×3 shifted for energies, which are extrapolated from a Gaussian smearing of 0.2 eV. Each energy had a search for lower electronic states. rev-vdW-DF2's also tested for a magnet, and the other methods have spin only where it found one. Free molecules and solids were relaxed in rev-vdW-DF2 too, in cells and meshes of their own, and each method has one cutoff for them and the slab. Atoms count as bonded within 1.22 times the sum of their covalent radii plus 0.1 Å, and hollows of different stacking aren't told apart. Wavenumbers are with the slab held still, so by the reduced mass the stretch of a bond to one of its atoms is too low, by up to about half where that atom is much the lighter.", "search": "The learned potential PET-MAD relaxed 112 starts, which were made by docking it at random sites. It then tried 96 changes to the lowest. Another learned potential relaxed 144 more starts. DFT relaxed 5 of the proposed structures.", "known_errors": ["Against 9 binding energies of H, O and small molecules on Ru, Rh and Ir, derived from measurements, the mean absolute error was 0.33 eV (29% of the mean size) in rev-vdW-DF2, 0.49 (43%) in r²SCAN+rVV10, 0.33 (29%) in optB88-vdW and 0.29 (25%) in RPBE. In rev-vdW-DF2, all of them were too strong. RPBE's error is mostly that of NH₃ and two alkanes, which it binds too weakly or not at all. In rev-vdW-DF2, 7 differences between them of over 0.2 eV (0.61 on average) were 25% off, and 100% had the right sign. So rev-vdW-DF2 missed our pass mark (0.2 eV and 25%, with differences under 50% off and 85% right in sign). Trends between faces are barely tested. No measured case had a halogen, a precursor or a large ligand, or was on Mo or a compound.", "In all 26 whole reactions that were checked against tabulated enthalpies (of metal halides, carbonyls and RuO₄), all four methods put the way from the gaseous precursor to the film too far uphill, by a mean 1.6 to 1.9 eV a molecule (47% to 57% of the mean size). Their spread doesn't show this error, and how it's shared among the steps is unknown.", "A random 75 early fragments were searched again, about three times as hard and from another seed. In rev-vdW-DF2 that found a state over 0.1 eV lower (3% of a mean formation energy) in 6 of them, by at most 0.8 eV. The larger ones among them had had about 50 to 65 starts on PET-MAD, where later ones have 112."], "first_starts_that_became_something_else_on_PET-MAD": {"Ru(CH3)F3* + F*": 6}, "formation_energy_eV": {"reaction": "Ru(solid) + CH4(g) + 4 HF(g) → Ru(CH3)F4* + 2.5 H2(g)", "rev-vdW-DF2": 0.39, "r²SCAN+rVV10": -0.32, "optB88-vdW": 0.06, "RPBE": 1.99, "range": "2.31 eV, 335% of their mean size (0.71 eV without RPBE)", "signs": "differ"}, "in_rev-vdW-DF2": {"bonded": "Ru to 3 Ru; C to 1 Ru; H to 1 Ru; F to 1 Ru (×3)", "bonds_to_the_slab_Å": {"Ru1–Ru(s)": [2.53, 2.53, 2.77], "C2–Ru(s)": [2.33], "H5–Ru(s)": [1.84], "F6–Ru(s)": [2.12], "F8–Ru(s)": [2.03], "F9–Ru(s)": [2.12]}, "own_bonds_Å": {"Ru1–C2": 2.04, "C2–H3": 1.1, "C2–H4": 1.1, "C2–H5": 1.2, "Ru1–F6": 2.02, "Ru1–F7": 1.9, "Ru1–F8": 2.27, "Ru1–F9": 2.02}, "bader_charge_e": -1.3, "bader_charges_e": {"Ru1": 1.23, "C2": -0.27, "H3": 0.07, "H4": 0.07, "H5": -0.02, "F6": -0.6, "F7": -0.54, "F8": -0.63, "F9": -0.6}, "work_function_eV": {"clean": 5.3, "with_it": 6.07}, "d_band_centre_of_the_bonded_atoms_when_clean_eV": -1.46, "largest_move_of_a_slab_atom_Å": 0.15, "wavenumbers_cm-1": "71 72 85 132 151 157 188 195 203 238 240 299 309 321 410 448 474 541 587 750 858 1157 1327 1494 1913 2939 3021", "poses_and_their_eV_above_it_on_the_structures_mesh": [["Ru to 3 Ru; C to 1 Ru; H to 1 Ru; F to 1 Ru (×3)", 0.0], ["Ru to 3 Ru; F to 1 Ru (×4)", 0.06], ["Ru to 3 Ru; C to 1 Ru; H to 1 Ru; F to 1 Ru (×3)", 0.08], ["Ru to 3 Ru; F to 1 Ru (×4)", 0.14]], "structure_Å": "Ru1 0.00 0.00 2.06; C2 1.73 -1.00 2.48; H3 2.36 -0.31 3.06; H4 1.46 -1.89 3.05; H5 2.55 -1.45 1.73; F6 0.91 1.80 2.08; F7 -0.28 0.16 3.93; F8 -1.97 1.13 2.02; F9 -1.10 -1.69 2.08; Ru(s) -1.07 -1.09 0.05; Ru(s) 1.73 -1.00 0.15; Ru(s) 0.40 1.47 0.05; Ru(s) -2.34 1.35 0.04"}, "doubts": ["Some of these results are doubtful; see the notes after them."], "notes_on_the_results": {"doubts": ["In DFT 1 of its 5 starts didn't stay whole, and the lowest of those became Ru(CH3)F3* + F*, so this minimum may be a high and short-lived one, whose energy is no guide to how strongly the face binds it."]}, "run_times": ["a search for a fragment's poses with the learned potential PET-MAD (73 atoms): 510 s on 16 vCPUs (Intel Xeon).", "relaxations with a learned potential, and not DFT (73 atoms): 19 s on one shared H100.", "rev-vdW-DF2 relaxation of a slab, 6 runs (64 to 73 atoms): 29 to 462 s each on 16 vCPUs (AMD EPYC).", "rev-vdW-DF2 single point on a slab, with a search for lower electronic states, 4 runs (64 to 73 atoms): 18 to 1,025 s each on 16 vCPUs (AMD EPYC, Intel Xeon).", "r²SCAN+rVV10 single point on a slab, with a search for lower electronic states, 2 runs (64 to 73 atoms): 115 to 335 s each on 16 vCPUs (AMD EPYC, Intel Xeon).", "optB88-vdW single point on a slab, with a search for lower electronic states, 2 runs (64 to 73 atoms): 35 to 57 s each on 16 vCPUs (AMD EPYC, Intel Xeon).", "RPBE single point on a slab, with a search for lower electronic states, 2 runs (64 to 73 atoms): 31 to 101 s each on 16 vCPUs (AMD EPYC, Intel Xeon).", "rev-vdW-DF2 force constants of an adsorbate by finite differences in the DFT code, 2 runs (73 atoms): 306 to 723 s each on 16 vCPUs (AMD EPYC, Intel Xeon)."]}